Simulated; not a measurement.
{"formula": "CaPd3P", "space_group": "Aea2", "property": "surface energy and work function", "of": {"face": "(0 1 1)", "terminations": ["half a plane of Pd, with Pd at 0.33 Å and PdP at 1.26 Å beneath it as cut", "half a plane of Pd, with Pd at 0.34 Å and P at 1.14 Å beneath it as cut"]}, "method": {"name": "r²SCAN on a slab", "program": "dft", "known_error": "In our r²SCAN tests, work functions were 0.2 eV too low on average and up to 0.7 (37 faces of 16 crystals), and five elements' mean surface energies within 21% of measurement; compounds' are untested."}, "notes": ["The surface stress is rough: in our test on one face of a metal, it went from 0.8 to 1.9 N/m with the mesh and the thickness.", "The cut leaves half of one plane on each side, and a face that ends in a whole plane can have very different values.", "The cut breaks 21.3 Ca–Pd (2.98 to 3.39 Å), 12.4 Pd–Pd (2.83 to 3.07 Å), 7.1 Pd–P (2.29 to 2.36 Å) and 3.6 Ca–P (3.04 to 3.21 Å) bonds per nm², for the two new faces together.", "The slab's two sides differ, so its energy and stress are their means, and any pair of numbers is in the order of the terminations.", "The slab is bare and stoichiometric. A learned potential (PET-OMat) chose its cut and starting positions, from which r²SCAN relaxed it, with its middle held. A reconstruction may have been missed, and no other thickness was tried."], "values": {"mean_surface_energy_J_per_m2": 1.28, "work_function_eV": [4.24, 4.22], "mean_tensile_surface_stress_averaged_over_directions_N_per_m": 1.0, "outer_atoms_move_out_from_slab_middle_A": [{"Pd": -0.49}, {"Pd": -0.01}]}, "structure": {"cell": {"a": 8.895, "b": 9.136, "c": 8.773}, "sites": [["Ca", "4a", 0, 0, 0], ["Ca", "4a", 0, 0, 0.449], ["Pd", "8b", 0.0434, 0.219, 0.7096], ["Pd", "8b", 0.2161, 0.2524, 0.9809], ["Pd", "8b", 0.2221, 0.4497, 0.2298], ["P", "8b", 0.1946, 0.1865, 0.2399]], "relaxed_in": "r²SCAN", "starting_structure": "a calculated one from the Open Quantum Materials Database", "slab": {"atoms": 40, "thickness_A": 12.7, "surface_cell": {"a": 6.33, "b": 8.9, "gamma": 90.0}}}, "ground_state": {"method": "r²SCAN", "program": "dft", "energy_above_hull_meV_per_atom": 0, "magnetic_order": "none"}, "notes_on_the_results": {"notes": ["Another cut of this face gives 1.3 J/m², as the mean of its two sides."]}, "run_times": {"this_property": ["The learned potential PET-OMat, first guess at the structure, which DFT may not use (20 atoms): 8 s on 4 vCPUs (AMD EPYC).", "The learned potential PET-OMat, screening and relaxations of candidate slabs, 3 runs (at most 112 atoms): from 1.7 min (1 face) to 3.4 min (12 faces) on 16 vCPUs, summing to 7.3 min.", "r²SCAN relaxation in a fixed cell, 6 runs (cell with vacuum): from 80 s (40 atoms, 30 k-points, 6 steps) to 5.3 min (80 atoms, 20 k-points, 6 steps) on 16 vCPUs, summing to 18 min.", "r²SCAN single point, 10 runs: from 29 s (20 atoms, 648 k-points) to 5.3 min (80 atoms, 42 k-points, cell with vacuum) on 16 vCPUs, summing to 23 min.", "Together these used 13 vCPU-hours.", "These runs were for 6 cuts of its faces together."]}}